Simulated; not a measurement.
{"formula": "La2Co2Br", "space_group": "P-6m2", "property": "relaxed structure and formation energy", "method": {"name": "r²SCAN", "program": "dft", "known_error": "On magnetic metals in our tests, it missed measured formation enthalpies by 0.08 eV per atom and volumes by 2% on average. Its competing phases and elements may have used any of our builds. Put on one zero, their energies agreed within 0.13 meV per atom in nine of ten, but about one magnetic run in fifty ended in another state."}, "notes": ["A learned potential took the relaxation's first steps, and DFT finished it. No distortion of lower symmetry was looked for, except any that an order of spins or orbitals brings, so the crystal may be unstable against one.", "The hull is built from a list of measured and predicted phases of these elements, in the same method. Most of those were relaxed by a learned potential and then loosely by DFT, which in a few left the potential's cell as it was.", "In our tests the cohesive energies of 22 transition metals missed by 0.4 eV per atom on average, and a compound carries its elements' errors in proportion.", "The states at the Fermi level are averaged over about 0.1 eV.", "A label such as Co1 counts that element's sites, in the structure's order.", "r²SCAN can give a metal moments that are too large, or that the real one lacks, and can choose the wrong order."], "caution": "Some of these results are doubtful; see the notes after them.", "structure": {"cell": {"a": 4.068, "c": 8.678}, "sites": [["La", "2g", 0, 0, 0.2219], ["Co", "1c", "1/3", "2/3", 0], ["Co", "1e", "2/3", "1/3", 0], ["Br", "1d", "1/3", "2/3", 0.5]], "relaxed_in": "r²SCAN", "before_relaxation": {"source": "a calculated one, made by putting other elements into a structure from the Materials Project or the Crystallography Open Database and relaxing it with the learned potential PET-OMat", "space_group": "P-6m2", "cell": {"a": 4.021, "c": 8.647}, "sites": [["La", "2g", 0, 0, 0.2152], ["Co", "1c", "1/3", "2/3", 0], ["Co", "1e", "2/3", "1/3", 0], ["Br", "1d", "1/3", "2/3", 0.5]]}}, "values": {"formation_energy_eV_per_atom": -0.734, "energy_above_hull_meV_per_atom": 0, "cohesive_energy_eV_per_atom": 4.46, "band_gap_eV": 0.0, "states_at_fermi_level_per_eV_per_atom": 0.58, "unenhanced_sommerfeld_coefficient_mJ_per_K2_per_mol_of_atoms": 1.37, "density_g_per_cm3": 6.35, "volume_Å3_per_atom": 24.87, "magnetic_order": "ferromagnetic", "kind_of_order_is_decided_in_this_method": false, "net_moment_μB_per_formula_unit": 2.61, "dimensions_of_bonding": 3, "is_polar": false, "nearest_neighbours_Å": {"Co–Co": 2.35, "La–Co": 3.04, "La–Br": 3.37}, "neighbours": {"La": "6 Co at 3.04 Å and 3 Br at 3.37 Å", "Co1": "3 Co at 2.35 Å and 6 La at 3.04 Å", "Co2": "3 Co at 2.35 Å and 6 La at 3.04 Å", "Br": "6 La at 3.37 Å [BrLa₆ trigonal prism]"}, "shortest_distances_of_other_pairs_Å": {"La–La": 3.85}, "lowest_mixture_of_other_formulas": [{"formula": "La3CoBr3", "space_group": "I4_122", "share_of_atoms": 0.467, "formation_energy_eV_per_atom": -1.442, "structure_is_by_analogy": true}, {"formula": "LaCo3", "space_group": "R-3m", "share_of_atoms": 0.267, "formation_energy_eV_per_atom": -0.036, "structure_is_from": "Alexandria"}, {"formula": "LaCo", "space_group": "P6_3/mmc", "share_of_atoms": 0.267, "formation_energy_eV_per_atom": -0.07, "structure_is_from": "our own calculations"}], "energy_above_that_mixture_meV_per_atom": -32}, "notes_on_the_results": {"notes": ["Through its 3 Br, La shares a face with 1 La, and corners with 12 La (La–Br–La 74 to 139°). That count leaves out Co.", "The formation energy is relative to double hcp La, ferromagnetic fcc Co (lower in r²SCAN than its usual form) and solid Br₂.", "Another structure of this formula, one built by analogy with a form of La₂Co₂I, in space group P6_3/mmc, lies 1 meV per atom above the crystal, which counts as a tie, and has nearly the same volume.", "The magnetic order is undecided, since the lowest states are too close to rank with confidence."]}, "run_times": {"relaxation_and_ground_state": ["r²SCAN single point, 11 runs: from 8 s (5 atoms, 108 k-points, spin-polarised) to 76 s (10 atoms, 200 k-points, spin-polarised, light settings) on 4 vCPUs (Intel Xeon), summing to 5.5 min.", "r²SCAN single point, 5 runs (spin-polarised): from 22 s to 53 s (both of those: 20 atoms, 100 k-points, light settings) on 16 vCPUs, summing to 3.5 min.", "r²SCAN relaxation (5 atoms, 500 k-points, spin-polarised, 6 steps): 61 s on 4 vCPUs (Intel Xeon Platinum 8488C).", "r²SCAN relaxation, 3 runs (10 atoms, spin-polarised): from 26 s (200 k-points, 6 steps) to 54 s (360 k-points, 5 steps) on 16 vCPUs (Intel Xeon), summing to 1.8 min.", "r²SCAN single point with band energies (5 atoms, 864 k-points, bands at 158 k-points, spin-polarised): 70 s on 4 vCPUs (Intel Xeon Platinum 8488C).", "Together these used 1.9 vCPU-hours."]}}